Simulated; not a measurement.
{"formula": "NaLiGa3", "space_group": "Cmcm", "property": "relaxed structure and formation energy", "method": {"name": "r²SCAN", "program": "dft", "known_error": "On alloys and other crystals with few anions or none in our tests, it missed measured formation enthalpies by 0.05 eV per atom and volumes by 1.5% on average. Its competing phases and elements may have used any of our builds. Put on one zero, their energies agreed within 0.13 meV per atom in nine of ten, but about one magnetic run in fifty ended in another state."}, "notes": ["A learned potential took the relaxation's first steps, and DFT finished it. No distortion of lower symmetry was looked for, except any that an order of spins or orbitals brings, so the crystal may be unstable against one.", "The hull is built from a list of measured and predicted phases of these elements, in the same method. Most of those were relaxed by a learned potential and then loosely by DFT, which in a few left the potential's cell as it was.", "The states at the Fermi level are averaged over about 0.1 eV.", "A label such as Ga1 counts that element's sites, in the structure's order.", "The formation energy is relative to bcc Na, bcc Li and α-Ga.", "Our list of phases has no other structure of this formula, so none was compared."], "values": {"formation_energy_eV_per_atom": -0.244, "energy_above_hull_meV_per_atom": 47, "cohesive_energy_eV_per_atom": 2.48, "band_gap_eV": 0.0, "states_at_fermi_level_per_eV_per_atom": 0.2, "unenhanced_sommerfeld_coefficient_mJ_per_K2_per_mol_of_atoms": 0.47, "density_g_per_cm3": 4.35, "volume_Å3_per_atom": 18.26, "magnetic_order": "none", "dimensions_of_bonding": 3, "is_polar": false, "nearest_neighbours_Å": {"Ga–Ga": 2.57, "Li–Ga": 2.59, "Na–Ga": 3.05}, "neighbours": {"Na": "8 Ga (4 at 3.05 and 4 at 3.48 Å), 2 Li at 3.11 Å and 2 Na at 3.17 Å", "Li": "9 Ga at 2.59 to 2.80 Å and 2 Na at 3.11 Å", "Ga1": "4 Ga (2 at 2.57 and 2 at 2.62 Å), 3 Li (2 at 2.60 and 1 at 2.72 Å) and 2 Na at 3.48 Å", "Ga2": "3 Li (1 at 2.59 and 2 at 2.80 Å), 5 Ga (4 at 2.62 to 2.78 and 1 at 3.17 Å) and 2 Na at 3.05 Å"}, "lowest_mixture_of_other_formulas": [{"formula": "Na7Ga13", "space_group": "R-3m", "share_of_atoms": 0.558, "formation_energy_eV_per_atom": -0.23}, {"formula": "Li11Ga12", "space_group": "Pm", "share_of_atoms": 0.418, "formation_energy_eV_per_atom": -0.379, "structure_is_from": "our own calculations"}, {"formula": "NaGa4", "space_group": "I4/mmm", "share_of_atoms": 0.024, "formation_energy_eV_per_atom": -0.184, "structure_is_from": "the Materials Project"}], "energy_above_that_mixture_meV_per_atom": 47}, "structure": {"cell": {"a": 5.946, "b": 13.989, "c": 4.391}, "sites": [["Na", "4c", 0, 0.0818, 0.25], ["Li", "4c", 0, 0.647, 0.25], ["Ga", "4c", 0, 0.4525, 0.25], ["Ga", "8g", 0.2334, 0.8034, 0.25]], "relaxed_in": "r²SCAN", "before_relaxation": {"source": "a calculated one from the Alexandria database", "space_group": "Cmcm", "cell": {"a": 6.158, "b": 14.051, "c": 4.431}, "sites": [["Na", "4c", 0, 0.0831, 0.25], ["Li", "4c", 0, 0.6483, 0.25], ["Ga", "4c", 0, 0.452, 0.25], ["Ga", "8g", 0.2334, 0.804, 0.25]]}}, "notes_on_the_results": {"notes": ["The relaxed crystal is itself among the listed phases, one from Alexandria.", "No moments survive from a start with parallel spins."]}, "run_times": {"relaxation_and_ground_state": ["The learned potential PET-MAD, first guess at the structure, which DFT may not use (10 atoms): 13 s on 4 vCPUs (Intel Xeon).", "r²SCAN single point, 4 runs (10 atoms): from 6 s (200 k-points, light settings) to 19 s (480 k-points) on 4 vCPUs, summing to 55 s.", "r²SCAN relaxation, 2 runs (10 atoms): 10 s (224 k-points, 5 steps) and 16 s (480 k-points, 4 steps) on 16 vCPUs (Intel Xeon).", "r²SCAN single point with band energies (10 atoms, 240 k-points, bands at 226 k-points): 10 s on 16 vCPUs (Intel Xeon).", "Together these used 14 vCPU-minutes."]}}